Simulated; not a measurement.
{"formula": "SrLaGa3O7", "space_group": "Cmm2", "property": "lattice thermal conductivity", "of": {"temperature_K": 300}, "method": {"name": "the phonons' Boltzmann equation with three-phonon, four-phonon and isotope scattering, and wave-like tunnelling between branches, on forces from r²SCAN", "program": "The DFT code, phono3py 4.13 and FourPhonon 1.3, with our own scripts for the force constants", "known_error": "In our test of r²SCAN near 300 K on 7 crystals with such strongly damped phonons, it was typically a factor of 1.4 from the measured value, and mostly too low."}, "notes": ["The crystal is taken as perfectly ordered, and any mixing of its elements on one kind of site, as in a solid solution, would usually lower the conductivity, and greatly if their masses differ widely.", "The conductivity is a mean over directions, for the perfect lattice as it is at 0 K, whether or not that survives to this temperature.", "The force constants were fitted to the forces in 70 randomly displaced supercells, with Born charges found by perturbation theory with r²SCAN.", "The strongest bonds set the cubic forces' share, which says little of a loosely held atom.", "The carriers' medians are weighted by the heat that each mode carries, and that of the free path needn't be the product of the other two. These medians follow whichever modes still carry the heat, so more scattering can raise them.", "Branches are counted from the lowest at each wavevector.", "The phonons' mesh has 162 wavevectors, and a listed mode's share of the heat is that of all its equivalent wavevectors together. The modes nearest Γ also stand for the longer waves that the mesh misses, so their shares, and those of the lowest frequencies, depend on the mesh. The four-phonon rates are sampled at random, so the lifetime and share of a mode that is scattered mostly that way can be far off.", "Tunnelling between branches is in the conductivity, and is left out of the shares of the heat and of the medians.", "An element's sites are numbered in the order in which the structure lists them.", "Wavevectors q are in the reciprocal axes of the conventional cell.", "The remaining notes are on the crystal's structure and ground state.", "The gap in r²SCAN is typically 20 to 30% too narrow, by our tests."], "caution": "Some of these results are doubtful; see the notes after them.", "structure": {"cell": {"a": 11.395, "b": 11.372, "c": 5.336}, "sites": [["Sr", "4e", 0, 0.1616, 0], ["La", "4d", 0.3364, 0, 0.0173], ["Ga", "4c", 0.25, 0.25, 0.51], ["Ga", "4d", 0.144, 0, 0.4751], ["Ga", "4e", 0, 0.3565, 0.5426], ["O", "2a", 0, 0, 0.3273], ["O", "2b", 0, 0.5, 0.7067], ["O", "4d", 0.1485, 0, 0.8119], ["O", "4e", 0, 0.3683, 0.205], ["O", "8f", 0.1264, 0.2918, 0.7114], ["O", "8f", 0.2158, 0.1241, 0.305]], "relaxed_in": "r²SCAN", "starting_structure": "a calculated one from the Alexandria database"}, "values": {"conductivity_W_per_m_K": 1.5, "conductivity_by_axis_W_per_m_K": {"a": 1.6, "b": 1.5, "c": 1.4}, "isotopically_pure_conductivity_W_per_m_K": 1.5, "conductivity_in_100_nm_grains_W_per_m_K": 1.4, "conductivity_by_axis_within_one_100_nm_grain_W_per_m_K": {"a": 1.5, "b": 1.4, "c": 1.2}, "frequency_below_which_heat_is_carried_in_100_nm_grains_cm-1": {"50%": 65, "90%": 355}, "percent_of_heat_by_the_lowest_three_branches_in_100_nm_grains": 45, "lattice_thermal_diffusivity_mm2_per_s": 0.67, "isochoric_heat_capacity_MJ_per_m3_K": 2.25, "heat_carriers": {"median_free_path_nm": 5.6, "median_speed_km_per_s": 2.6, "median_lifetime_ps": 2.1, "percent_of_heat_capacity_that_carries_half_the_heat": 0.72}, "frequency_below_which_heat_is_carried_cm-1": {"50%": 57, "90%": 332}, "percent_of_heat_by_frequency_cm-1": {"0 to 50": 42, "50 to 100": 26, "100 to 150": 10, "150 to 200": 4, "200 to 250": 3, "250 to 300": 2, "300 to 350": 4, "350 to 400": 4, "over 400": 5}, "percent_of_heat_by_branch": {"1": 10, "2": 34, "3": 8, "4": 6, "5": 4, "6": 3, "7 to 72": 35}, "modes_that_carry_the_most_heat": [{"branch": 2, "at": "q = (1/3, 0, 1/9)", "equivalent_wavevectors": 4, "frequency_cm-1": 38, "speed_km_per_s": 3.0, "lifetime_ps": 16, "percent_of_heat": 7.6}, {"branch": 2, "at": "q = (0, 1/3, 1/9)", "equivalent_wavevectors": 4, "frequency_cm-1": 37, "speed_km_per_s": 3.0, "lifetime_ps": 16, "percent_of_heat": 7.4}, {"branch": 3, "at": "q = (0, 0, 1/9)", "equivalent_wavevectors": 2, "frequency_cm-1": 40, "speed_km_per_s": 5.7, "lifetime_ps": 7.2, "percent_of_heat": 4.6}, {"branch": 2, "at": "q = (1/3, 0, 0)", "equivalent_wavevectors": 2, "frequency_cm-1": 28, "speed_km_per_s": 2.7, "lifetime_ps": 19, "percent_of_heat": 4.5}, {"branch": 2, "at": "q = (0, 0, 1/9)", "equivalent_wavevectors": 2, "frequency_cm-1": 19, "speed_km_per_s": 2.7, "lifetime_ps": 19, "percent_of_heat": 2.8}, {"branch": 2, "at": "q = (0, 1/3, 2/9)", "equivalent_wavevectors": 4, "frequency_cm-1": 52, "speed_km_per_s": 2.7, "lifetime_ps": 9.1, "percent_of_heat": 2.7}, {"branch": 4, "at": "q = (0, 1/3, 0)", "equivalent_wavevectors": 2, "frequency_cm-1": 54, "speed_km_per_s": 4.9, "lifetime_ps": 3.3, "percent_of_heat": 2.6}, {"branch": 1, "at": "q = (1/3, 0, 0)", "equivalent_wavevectors": 2, "frequency_cm-1": 28, "speed_km_per_s": 2.8, "lifetime_ps": 9.1, "percent_of_heat": 2.4}], "heat_capacity_weighted_anharmonic_linewidth_percent_of_frequency": 4.7, "cubic_forces_at_classical_thermal_displacements_percent_of_harmonic": 17, "four_phonon_percent_of_heat_carrying_phonons_scattering": 25, "tunnelling_percent_of_conductivity": 38}, "ground_state": {"method": "r²SCAN", "program": "dft", "energy_above_hull_meV_per_atom": 0, "magnetic_order": "none"}, "notes_on_the_results": {"notes": ["The conductivity would be 37% higher without four-phonon scattering, and unchanged in the relaxation-time approximation.", "Our own correction for the longest sound waves, which phono3py's mesh samples poorly, gives 11% of the conductivity.", "The grains' walls are taken to scatter every phonon. The conductivity in grains includes 0.57 W/(m K) of tunnelling, which was calculated again with the walls' scattering added to the modes' widths. The values by axis within one grain include tunnelling.", "Tunnelling isn't calculated again for the mean values without four-phonon scattering and with one isotope of each element, but is held at 0.57 W/(m K).", "By the fitted force constants, the lowest optical mode at Γ is 59 cm⁻¹, with 60% of its kinetic energy on La and 26% on Sr; and the lowest mode of the waves that double the cell, at q = (1/2, 1/2, 0), is 42 cm⁻¹, with 34% of its kinetic energy on La, 28% on O (10% on O6), 24% on Ga (11% on Ga3) and 15% on Sr. A mode can be low because its atoms are heavy, so these shares needn't show which atom is held most loosely.", "At 300 K its phonons are strongly damped. Heat then also shifts their frequencies, which is left out, and can change the value by a third or more.", "A separate calculation of its harmonic spectrum, by frozen waves, found no imaginary mode at its own wavevectors."]}, "run_times": {"this_property": ["Drawing of randomly displaced supercells: 3 s on 4 vCPUs (AMD EPYC).", "r²SCAN single point, 74 runs: from 8 s (72 atoms, 4 k-points) to 41 s (120 atoms, 2×2×2 k-mesh) on 16 vCPUs (AMD EPYC), summing to 19 min.", "r²SCAN DFPT permittivity and Born charges with their ground state (24 atoms, 24 k-points, further k-points of its own for the field's response): 27 s on 16 vCPUs (AMD EPYC).", "phono3py and FourPhonon, phonon Boltzmann transport with three-phonon scattering and randomly sampled four-phonon processes, after a fit of force constants to given forces (24 atoms, 162 three-phonon q-points): 5.6 min on 16 vCPUs (AMD EPYC).", "Together these used 6.6 vCPU-hours."]}}